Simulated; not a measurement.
{"formula": "HfI4", "space_group": "C2/c", "property": "point defect", "of": {"defect": "Zr on Hf's site"}, "method": {"name": "HSE06 supercell at one k-point, with the atoms held where r²SCAN+rVV10 left them after a search in PBEsol, and corrected for its size", "program": "VASP 6.6.1, with our DFT code for the band gap and the permittivities, and pydefect 0.10.1 for the correction"}, "notes": ["Charges from +2 to −2 were calculated, in a supercell of 60 atoms whose images lie 11.8 Å apart. There, at one mean-value k-point, away from Γ, VASP relaxed 15 defect structures with PBEsol, and then, with r²SCAN+rVV10, the best at each charge that the defect held. A relaxation stops, often at its first step in the second functional, once it is predicted to gain under 4 meV more in the first or 8 meV in the second, and that gain is counted. One that runs out of steps may have up to 50 meV left. The size correction (after Kumagai and Oba) uses a static permittivity of 5.5 to 9.0 by axis.", "Where Zr has a partly filled d or f shell, its levels are less sure, since its structures and spins come from semilocal functionals, and a hybrid too can misplace such a shell.", "An electron that might trap itself beside it wasn't sought. Only the nearest neighbours are listed, so longer bonds may be left out.", "The remaining notes are on the crystal's structure and ground state.", "The gap of a halide in r²SCAN+rVV10 is typically 25 to 35% too narrow, by our tests.", "With spin–orbit coupling a gap in r²SCAN+rVV10 is usually too narrow, so it needn't be nearer the real one than the gap without."], "caution": "Some of these results are doubtful; see the notes after them.", "values": {"host_band_gap_eV": 2.86, "stable_charges": [0, -1], "further_charges_may_be_stable": true, "transition_levels": [{"charges": "0/-1", "above_valence_band_eV": 2.68, "below_conduction_band_eV": 0.19}]}, "structure": {"cell": {"a": 11.801, "b": 11.813, "c": 12.918, "beta": 116.36}, "sites": [["Hf", "8f", 0.0772, 0.1385, 0.1248], ["I", "8f", 0.0535, 0.3658, 0.115], ["I", "8f", 0.0633, 0.1161, 0.6201], ["I", "8f", 0.1742, 0.1172, 0.37], ["I", "8f", 0.1898, 0.3759, 0.8645]], "relaxed_in": "r²SCAN+rVV10", "starting_structure": "a measured one from the Crystallography Open Database"}, "ground_state": {"method": "r²SCAN+rVV10", "program": "our DFT code", "energy_above_hull_meV_per_atom": 0, "magnetic_order": "none"}, "notes_on_the_results": {"notes": ["VASP then ran HSE06 on three of the defect's structures and on the perfect cell, with the atoms held. Those are the states that were stable in r²SCAN or might become so, with any other spin that lay lowest in PBEsol but that neither of the two could hold, and the hybrid hasn't tested any other charge. The valence-band top is the perfect cell's highest level, moved by r²SCAN's step from its k-point to the true top, and the gap of 2.9 eV is HSE06's by our DFT code. These values leave out spin–orbit coupling, which narrows the ground state's gap by 0.28 eV.", "The study in r²SCAN has these doubts. A hole traps itself beside it by 0.17 eV, and in the perfect crystal by 0.23 eV, so the defect hardly binds it, and the energy and levels at a charge of +1 aren't counted. The hybrid ran only on its structures, so a level beside a charge of +1 isn't settled here either.", "As the Fermi level rises through the gap, the defect's charge goes from 0 to −1. (0/−1) lies 2.68 eV above the valence-band top and 0.19 eV below the conduction-band bottom. No positive state was found to be stable in the gap (though the crossing (+1/0) lies only 0.21 eV inside the valence band).", "Counting from the valence-band top, the study from r²SCAN+rVV10's energies, in the same gap, has (+1/0) at 0.17 eV; (0/−1) at 2.64 eV. That study's energy at a charge of +1 isn't plain r²SCAN's, whose self-interaction tends to spread a carrier. The trapped hole's energy is taken from its orbital, as calculated in the same structure without that carrier. Not all of that study's levels are settled.", "At a charge of 0, it has 6 I at 2.72 to 3.05 Å, where Hf had 6 I at 2.70 to 3.01 Å. At a charge of −1, with one unpaired electron and 72% of the atoms' spin on one Zr, it has 6 I at 2.75 to 3.09 Å, where Hf had 6 I at 2.70 to 3.01 Å.", "HSE06 often makes so wide a gap too narrow, by a few tenths of an eV or, in the widest, by over 2 eV, so levels may lie further from one edge or both than is given, and one just inside the true gap may be missed.", "The remaining notes are on the crystal's structure and ground state.", "The ground state's band edges weren't searched for again with spin–orbit coupling, so its gap with that may be too wide."], "on_the_method": {"known_error": "This sort of defect wasn't checked systematically, but donors' levels deeper than 0.1 eV were 0.3 eV from measured ones on average, and anion vacancies' 0.5 eV."}}, "run_times": {"this_property": ["Our DFT code, r²SCAN single point (20 atoms, 12 k-points): 16 s on 4 vCPUs (AMD EPYC).", "Our DFT code, r²SCAN single point (20 atoms, 75 k-points): 20 s on 16 vCPUs (AMD EPYC).", "Our DFT code, r²SCAN single point with band energies, 2 runs (20 atoms): 16 s (30 k-points, bands at 4 k-points) and 37 s (12 k-points, bands at 42 k-points) on 16 vCPUs.", "Our DFT code, r²SCAN single point with band energies (20 atoms, 12 k-points, bands at 5 k-points): 25 s on 4 vCPUs (AMD EPYC).", "Our DFT code, HSE06 single point with band energies (20 atoms, 12 k-points, bands at 1 k-point): 6.4 min on 32 vCPUs (Intel Xeon).", "Our DFT code, r²SCAN DFPT Γ-point phonons, permittivity and Born charges with their ground state (20 atoms, 24 k-points, further k-points of its own for the field's response): 4.4 min on 16 vCPUs (Intel Xeon).", "pydefect, finite-size charge corrections, 22 runs: 2 to 7 s each on 4 vCPUs, summing to 66 s.", "Its runs, timed or not, include those on the perfect crystal, and the semilocal search for the defect's structures."]}}